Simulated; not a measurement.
{"formula": "Sc6MoO12", "space_group": "R-3", "property": "point defect", "of": {"defect": "Nb on Mo's site"}, "method": {"name": "r²SCAN supercell at one k-point, searched from several starting structures in PBEsol, corrected for its size, and set against HSE06's band edges", "program": "VASP 6.6.1, with our DFT code for the band edges and the permittivity, and pydefect 0.10.1 for the correction", "known_error": "Twenty-four acceptors' levels were 0.26 eV from measured ones on average, and mostly too deep; formation energies were 0.5 eV off for Schottky and Frenkel pairs, nearly all in halides, and a like calculation of neutral oxygen vacancies was 0.8 eV off."}, "notes": ["Charges from +3 to −1 were calculated, in a supercell of 114 atoms whose images lie 11.0 Å apart. There, at one mean-value k-point, away from Γ, VASP relaxed 15 defect structures with PBEsol, and then, with r²SCAN, the best at each charge that the defect held. A relaxation stops, often at its first step in the second functional, once it is predicted to gain under 4 meV more in the first or 8 meV in the second, and that gain is counted. One that runs out of steps may have up to 50 meV left. The size correction (after Kumagai and Oba) uses a static permittivity of 26 to 48 by axis.", "This Nb has no valence electron left to give once the defect's charge is −1, so at +1 the further holes are on the host's atoms. Only the nearest neighbours are listed, so longer bonds may be left out.", "The remaining notes are on the crystal's structure and ground state.", "The gap in r²SCAN is typically 20 to 30% too narrow, by our tests."], "caution": "Some of these results are doubtful; see the notes after them.", "structure": {"cell": {"a": 9.228, "c": 8.729}, "sites": [["Sc", "18f", 0.0336, 0.2504, 0.6391], ["Mo", "3a", 0, 0, 0], ["O", "18f", 0.0251, 0.185, 0.8798], ["O", "18f", 0.0245, 0.217, 0.3946]], "relaxed_in": "r²SCAN", "starting_structure": "a calculated one from the Alexandria database"}, "values": {"stable_charges": null, "transition_levels": null}, "ground_state": {"method": "r²SCAN", "program": "our DFT code", "energy_above_hull_meV_per_atom": 9, "magnetic_order": "none"}, "notes_on_the_results": {"notes": ["The band edges are HSE06's, by our DFT code, 3.8 eV apart. Aligned by the mean electrostatic potential, HSE06's valence-band top lies 0.66 eV below r²SCAN's, and its conduction-band bottom 0.33 eV above r²SCAN's, whose gap is 2.81 eV with the supercell's settings. Unless it is said below, a deep level stays put while those edges move, so its depth changes by that edge's shift.", "The defect's levels aren't settled, since at a charge of −1 a run didn't finish or didn't settle.", "The study goes on without counting those runs of the defect, so none of the numbers below is settled. As the Fermi level rises through the gap, the defect's charge goes from +2 to +1, then −1. (+2/+1) lies 0.66 eV above the valence-band top and 3.14 eV below the conduction-band bottom. (+1/−1) lies 0.71 eV above the valence-band top and 3.09 eV below the conduction-band bottom. It takes more than one electron at once, but there the charge 0 lies 0.02 eV higher with its hole self-trapped (and its self-interaction taken out), so near that a negative U isn't shown.", "At a charge of −1, it has 6 O at 2.00 Å, where Mo had 6 O at 1.92 Å. At a charge of +1, it has 6 O at 1.87 to 2.21 Å, where Mo had 6 O at 1.92 Å, and lies 0.3 Å off the site, and one O atom has moved 1.3 Å off its site, and two O have formed a bond of 1.48 Å. At a charge of +2, with one unpaired electron and 59% of the atoms' spin on two O, it has 5 O at 1.84 to 2.11 Å, where Mo had 6 O at 1.92 Å (of which 1 O is now 2.26 Å away), and lies 0.4 Å off the site, and one O atom has moved 1.4 Å off its site, and two O have formed a bond of 1.41 Å.", "Formation energy, not settled: 1.18 eV with the Fermi level in mid-gap (1.00 eV at the valence-band top and −0.71 eV at the conduction-band bottom), under the conditions of growth that favour the defect most, with chemical potentials, counted from the elements at 0 K, of −7.77 eV for Nb and −5.38 eV for Mo, in equilibrium with O₂ gas at 1000 K and 1 bar, solid Sc₂O₃ from the Materials Project, solid Sc₂Mo₃O₁₂ from the Materials Project and solid ScNbO₄ from the Materials Project. Where the energy is below zero, the defect would form until it had moved the Fermi level. These energies put the crystal 9 meV per atom above its competing phases of other formulas, which is within the functional's error, so it is taken as level with them, which narrows the chemical potentials' range or fixes them.", "At a charge of 0 the defect can capture an electron from the conduction-band bottom, which frees 3.11 eV. Its luminescence isn't settled, since its levels aren't, so these numbers are only for information. The atoms then move, by 2.7 amu^½ Å in mass-weighted distance, and give 1.15 eV to phonons, so the emission peaks at 1.96 eV. Of that relaxation, 0.29 eV is the correction for the cell's size, mostly for the ions' polarisation beyond it. The motion and its forces are only those within the cell. By the forces that set off that motion, the phonons' mean energy is 54 meV, and so the Huang–Rhys factor is 21. That makes the band 0.59 eV wide at half its height in the cold, and 0.66 eV at 300 K. The two states' parabolas cross 0.83 eV up, which is the classical barrier to capture without light. Any error in HSE06's gap passes into these energies. This capture is at the level (0/−1), 0.69 eV above the valence-band top and 3.11 eV below the conduction-band bottom. That isn't among the levels above, since the state at a charge of 0 misses being stable by 0.02 eV where it comes nearest. In that state the hole traps itself. 68% of its orbital is on one O, with 7% on another O nearby. The first O's bond to Nb, of 2.00 Å, lengthens by 0.17 Å, and its 3 bonds to Sc, of 2.13 to 2.60 Å, lengthen by between 0.03 and 0.27 Å. The O moves 0.18 Å relative to those neighbours.", "At a charge of −1 at least one starting structure didn't settle, or rearranged the whole cell, and is left out. Where Nb has a partly filled d or f shell, its levels are less sure, since r²SCAN misplaces such a shell."]}, "run_times": {"this_property": ["Our DFT code, r²SCAN single point (19 atoms, 54 k-points): 12 s on 4 vCPUs (Intel Xeon 6975P-C).", "Our DFT code, HSE06 single point with band energies (19 atoms, 54 k-points, bands at 6 k-points): 1.7 min on 16 vCPUs (AMD EPYC).", "Our DFT code, r²SCAN single point with band energies (19 atoms, 100 k-points, bands at 4 k-points): 14 s on 4 vCPUs (Intel Xeon Platinum 8488C).", "Our DFT code, r²SCAN DFPT Γ-point phonons, permittivity and Born charges with their ground state (19 atoms, 81 k-points, further k-points of its own for the field's response): 41 s on 16 vCPUs (AMD EPYC).", "pydefect, finite-size charge corrections, 18 runs: 2 to 5 s each on 4 vCPUs (AMD EPYC), summing to 60 s.", "Its runs, timed or not, include those on the perfect crystal, and any on an element, but not those behind its hull of competing phases."]}}